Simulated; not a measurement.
{"formula": "AgCdRhF6", "space_group": "P4_2nm", "property": "electric field gradients and quadrupole couplings", "method": {"name": "r²SCAN", "program": "dft", "known_error": "In our tests on 74 crystals, 83 quadrupole couplings of various elements lay typically 10% from the measured ones, and within 25% four times in five, though small ones can be far off."}, "notes": ["The gradients are for atoms at rest. Vzz is the tensor's principal value of largest size. A site's number counts its element's sites in the structure's order.", "The remaining notes are on the crystal's structure and ground state.", "r²SCAN puts Cu's and Ag's filled d levels too high, so such a compound's gap is typically 1 to 2 eV too narrow, and can close."], "structure": {"cell": {"a": 5.074, "c": 10.223}, "sites": [["Ag", "2a", 0, 0, 0], ["Cd", "2a", 0, 0, 0.3282], ["Rh", "2a", 0, 0, 0.6646], ["F", "4c", 0.176, 0.176, 0.5144], ["F", "4c", 0.1911, 0.1911, 0.8068], ["F", "4c", 0.2227, 0.2227, 0.1725]], "relaxed_in": "r²SCAN", "starting_structure": "a calculated one from the Alexandria database"}, "values": {"sites": {"Ag": {"Vzz_1e21_V_per_m2": 1.82, "asymmetry": 0.71, "Vzz_axis": "at right angles to c"}, "Cd": {"Vzz_1e21_V_per_m2": 3.72, "asymmetry": 0.07}, "Rh": {"Vzz_1e21_V_per_m2": 2.76, "asymmetry": 0.1}, "F1": {"Vzz_1e21_V_per_m2": 13.4, "asymmetry": 0.67}, "F2": {"Vzz_1e21_V_per_m2": 14.3, "asymmetry": 0.5}, "F3": {"Vzz_1e21_V_per_m2": 15.5, "asymmetry": 0.46}}}, "ground_state": {"method": "r²SCAN", "program": "dft", "energy_above_hull_meV_per_atom": 34, "magnetic_order": "none"}, "notes_on_the_results": {"notes": ["By Löwdin's projections, Ag's d orbitals hold 9.93 electrons, and dxy + dx²−y² − (dxz + dyz)/2 − dz² is −0.02, with z along the axis of Vzz. These counts move charge from anions to cations, so they compare only between sites with like neighbours, and to about 0.03 electron. A positive imbalance makes Vzz more positive, but uneven p orbitals, which aren't counted, often outweigh it."]}, "run_times": {"this_property": ["r²SCAN single point with electric field gradients (18 atoms, 144 k-points): 36 s on 4 vCPUs (Intel Xeon).", "r²SCAN single point (18 atoms, 144 k-points): 46 s on 4 vCPUs (Intel Xeon).", "Together these used 5.5 vCPU-minutes."]}}